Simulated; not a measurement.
{"material": "amorphous In₈₀Zn₁₁Al₉ oxide", "family": "amorphous oxide semiconductors", "design": {"base": "In", "second": "Al", "second_percent": 9, "third": "Zn", "third_percent": 11, "fourth": null, "fourth_percent": 0}, "nominal_atomic_percent": {"Al": 3.68, "In": 32.72, "O": 59.1, "Zn": 4.5}, "method": "One cell of this glass, which learned potentials quenched from the melt and DFT then relaxed. One cell's values scatter about the glass's. Springs kept the hot anions from pairing. So fast a quench leaves more disorder than a real glass has, and the composition may really crystallise or unmix. VASP then calculated the cells in r²SCAN+rVV10 at one k-point, without spin. A cell counts as relaxed if no force is over 0.15 eV/Å. A learned potential proposes how the ions follow a strain or a field, and directions in which it slides are pinned. That can leave one cell's modulus a fifth too high. The moduli are Voigt's averages, an upper bound. Neighbours are counted within 1.32 times the cation's usual distance to its three nearest anions, and their means are over the cations. The mean bond length averages each kind of bond's median. The formation energy is from the elements' crystals and molecules, whose runs had their own cutoff and k-meshes, with no correction. The electrons' responses are plain r²SCAN's. ε∞ is from our DFT code, by perturbation theory on a 3×3×3 mesh, with the cells as VASP had relaxed them. The ions' part of κ is VASP's, with Born charges from a finite field at one k-point. The spectrum is VASP's, of independent electrons on a 3×3×3 mesh, with the empty bands raised by HSE06's shift. Tauc's line is fitted where α is 30,000 to 200,000 per cm, and no gap is given where it ends well below the cells' lowest transitions. The index is at 633 nm, from our DFT code's ε∞, with that spectrum's dispersion.", "check_against_measurements": {"summary": "Against measurements on dense films and bulk glasses of oxides and oxynitrides, this method's mean error, and its root-mean-square error in a change, were: density 1% low and 5% (45 cases); Young's modulus 18% low and 21% (29 cases); index 1% high and 3% (34 cases); dielectric constant κ 3% low and 37% (76 cases); Tauc gap 13% low and 23% (31 cases, and 1 with no value). Over amorphous materials of all sorts, they were 1% high and 2% for 50 bond lengths, and 1% high and 13% for 53 coordination numbers. No formation energy or thermal conductivity was compared. Those cases had ε∞ from VASP's finite field at one k-point, so the index and κ with our DFT code's ε∞ haven't been compared with measurements.", "properties": {"density": {"bar": "met", "least_change_taken_as_resolved": "12%"}, "Young's modulus": {"bar": "missed, with an error in a change of 21% (23% among films), against a bar of 11% and 64% for predicting no change", "least_change_taken_as_resolved": "26%"}, "refractive index": {"bar": "missed, with an error in a change of 4.1% among films, against a bar of 3.5% and 19% for predicting no change", "least_change_taken_as_resolved": "7%"}, "dielectric constant κ": {"bar": "missed, with an error in a change of 37% (45% among films), against a bar of 15% and 90% for predicting no change", "least_change_taken_as_resolved": "57%"}, "mean bond length": {"bar": "missed, with an error in a change of 2.7% among films, against a bar of 2% and 22% for predicting no change", "least_change_taken_as_resolved": "4%"}, "mean coordination number": {"bar": "missed, with an error in a change of 13% (15% among films), against a bar of 10% and 69% for predicting no change", "least_change_taken_as_resolved": "17%"}}}, "atoms_in_the_cell": {"Al": 4, "In": 32, "O": 58, "Zn": 4}, "density_g_per_cm3": 6.641, "youngs_modulus_gpa": 134.236, "mean_coordination": 5.475, "mean_bond_length_angstrom": 2.119, "formation_energy_ev_per_atom": -1.919, "static_dielectric_constant": 15.438, "refractive_index": 2.162, "bulk_modulus_gpa": 130.861, "shear_modulus_gpa": 50.501, "electronic_dielectric_constant": 4.401, "hse06_gap_between_levels_at_gamma_ev": 2.235, "failures": [], "structure_from_the_learned_potential": {"cubic_cell_side_angstrom": 10.769, "positions_angstrom": {"Al": [[0.518, 7.207, 1.074], [8.288, 8.82, 0.482], [5.826, 8.865, 8.846], [5.043, 7.043, 4.651]], "In": [[4.27, 1.511, 3.43], [1.492, 3.168, 6.278], [10.228, 6.28, 5.848], [2.862, 10.752, 8.67], [2.224, 7.795, 6.973], [7.252, 0.938, 4.332], [1.95, 5.527, 3.804], [8.4, 6.573, 2.68], [5.271, 6.256, 1.921], [10.553, 0.018, 6.348], [3.653, 3.946, 0.445], [9.073, 0.989, 1.162], [10.043, 9.314, 3.23], [8.055, 8.665, 5.927], [8.859, 3.026, 7.381], [6.689, 3.356, 9.982], [8.243, 10.738, 8.743], [6.211, 9.12, 2.708], [1.193, 5.291, 8.874], [7.057, 3.368, 2.314], [5.906, 1.569, 7.137], [0.542, 2.102, 9.356], [5.284, 0.561, 0.341], [10.596, 8.606, 9.015], [7.857, 6.433, 8.732], [2.498, 8.846, 3.968], [9.809, 3.441, 4.034], [3.4, 7.842, 10.304], [0.019, 4.199, 1.014], [1.199, 1.285, 3.631], [4.592, 5.516, 7.892], [1.829, 10.168, 1.121]], "O": [[7.831, 4.439, 8.669], [6.609, 9.628, 7.435], [0.035, 1.919, 5.317], [5.857, 2.882, 3.914], [3.866, 9.655, 0.518], [5.992, 4.521, 0.975], [0.832, 5.828, 2.17], [4.738, 4.026, 9.417], [4.465, 7.917, 3.065], [2.93, 6.675, 8.643], [3.59, 6.088, 0.729], [1.756, 3.731, 10.336], [2.863, 2.659, 4.589], [9.635, 7.85, 1.489], [5.045, 3.444, 6.824], [7.319, 1.828, 8.683], [3.986, 5.513, 3.986], [1.28, 8.453, 2.32], [0.026, 3.75, 7.917], [4.638, 1.149, 8.977], [9.912, 1.189, 8.01], [5.831, 0.331, 2.648], [0.326, 6.897, 7.685], [4.083, 2.125, 1.317], [0.05, 5.949, 10.531], [0.828, 10.053, 4.694], [2.113, 1.746, 7.745], [9.319, 7.531, 4.331], [1.451, 7.208, 5.072], [9.357, 10.187, 10.433], [1.284, 8.324, 10.549], [5.241, 0.575, 5.384], [8.798, 10.276, 4.799], [1.623, 0.544, 10.215], [6.555, 6.039, 3.685], [5.484, 6.117, 6.136], [0.651, 3.091, 2.706], [1.344, 9.584, 7.681], [9.358, 9.402, 7.452], [7.025, 1.893, 0.678], [2.656, 4.532, 7.377], [5.864, 7.08, 8.967], [2.817, 0.029, 3.029], [8.77, 4.406, 5.603], [4.098, 9.072, 8.536], [8.274, 6.748, 6.721], [0.067, 0.223, 2.121], [6.65, 9.743, 10.193], [6.946, 7.608, 1.383], [0.56, 4.668, 5.062], [3.806, 8.267, 5.609], [7.738, 1.781, 6.132], [8.154, 9.883, 2.004], [9.83, 2.601, 0.024], [8.72, 7.881, 9.758], [6.321, 8.497, 4.76], [8.537, 1.999, 3.05], [8.87, 4.596, 2.351]], "Zn": [[4.54, 3.921, 5.026], [3.644, 2.874, 8.217], [5.152, 9.566, 6.034], [7.161, 5.394, 5.579]]}}, "structure_relaxed_by_dft": {"cubic_cell_side_angstrom": 10.752, "positions_angstrom": {"Al": [[0.512, 7.2, 1.066], [8.258, 8.813, 0.477], [5.825, 8.848, 8.843], [5.036, 7.034, 4.652]], "In": [[4.266, 1.512, 3.433], [1.489, 3.167, 6.265], [10.212, 6.261, 5.84], [2.863, 10.734, 8.646], [2.22, 7.773, 6.96], [7.246, 0.925, 4.321], [1.952, 5.505, 3.788], [8.386, 6.569, 2.67], [5.255, 6.242, 1.929], [10.548, 0.017, 6.34], [3.635, 3.948, 0.454], [9.051, 0.99, 1.162], [10.034, 9.297, 3.227], [8.044, 8.648, 5.921], [8.843, 3.016, 7.358], [6.674, 3.348, 9.964], [8.233, 10.72, 8.727], [6.191, 9.108, 2.701], [1.191, 5.286, 8.856], [7.047, 3.369, 2.318], [5.89, 1.564, 7.126], [0.535, 2.098, 9.341], [5.274, 0.565, 0.347], [10.58, 8.591, 9.002], [7.859, 6.414, 8.727], [2.498, 8.823, 3.958], [9.793, 3.431, 4.023], [3.402, 7.83, 10.291], [0.015, 4.196, 1.006], [1.202, 1.281, 3.624], [4.592, 5.508, 7.888], [1.827, 10.155, 1.116]], "O": [[7.813, 4.426, 8.647], [6.608, 9.615, 7.431], [0.031, 1.913, 5.308], [5.846, 2.881, 3.912], [3.866, 9.642, 0.519], [5.992, 4.526, 0.975], [0.842, 5.816, 2.149], [4.726, 4.028, 9.416], [4.448, 7.907, 3.067], [2.925, 6.663, 8.641], [3.571, 6.08, 0.739], [1.747, 3.722, 10.308], [2.856, 2.664, 4.581], [9.615, 7.843, 1.48], [5.048, 3.443, 6.832], [7.303, 1.818, 8.674], [3.99, 5.505, 3.972], [1.275, 8.44, 2.313], [0.023, 3.751, 7.894], [4.634, 1.145, 8.967], [9.901, 1.185, 7.998], [5.819, 0.337, 2.633], [0.325, 6.888, 7.673], [4.069, 2.13, 1.321], [0.03, 5.947, 10.5], [0.842, 10.033, 4.692], [2.108, 1.736, 7.721], [9.307, 7.518, 4.326], [1.45, 7.186, 5.054], [9.347, 10.176, 10.418], [1.287, 8.309, 10.529], [5.22, 0.57, 5.376], [8.796, 10.258, 4.792], [1.626, 0.544, 10.194], [6.551, 6.028, 3.682], [5.472, 6.109, 6.133], [0.657, 3.082, 2.689], [1.35, 9.568, 7.664], [9.352, 9.383, 7.435], [7.01, 1.892, 0.683], [2.654, 4.537, 7.347], [5.86, 7.064, 8.96], [2.823, 0.025, 3.024], [8.752, 4.387, 5.592], [4.098, 9.056, 8.519], [8.267, 6.733, 6.716], [0.066, 0.227, 2.118], [6.64, 9.723, 10.195], [6.923, 7.598, 1.372], [0.556, 4.657, 5.044], [3.8, 8.243, 5.607], [7.721, 1.766, 6.12], [8.139, 9.871, 2.009], [9.806, 2.601, 0.022], [8.696, 7.887, 9.734], [6.312, 8.487, 4.753], [8.526, 1.997, 3.048], [8.862, 4.592, 2.335]], "Zn": [[4.542, 3.924, 5.035], [3.627, 2.871, 8.224], [5.134, 9.548, 6.04], [7.155, 5.39, 5.57]]}}, "run_times": ["melt and quench on the learned potential PET-MAD-S 1.6, 3 runs (98 to 100 atoms): 2,531 to 3,169 s each on 16 vCPUs (AMD EPYC).", "r²SCAN response to a field in our DFT code, 4 runs (98 to 100 atoms): 26 to 34 s each on one H100."]}